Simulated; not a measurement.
{"formula": "FeGaRuO6", "space_group": "P-31c", "property": "orbital make-up of the electronic states", "method": {"name": "r²SCAN+U (U = 2.5 eV on Fe), with Löwdin's projections of the states", "program": "our DFT code", "known_error": "In our tests on eleven compounds of Cr to Ni, VASP's U, which acts on other orbitals than our DFT code's, gave the d states 1 to 9 points more of the valence edge, in one made the lowest empty state another band's, and moved the d states' centre up by up to 0.4 eV and the anion's p down by up to 0.6 in the five where those were compared, while another choice of orbitals often changes a share by 10 to 60% of itself."}, "notes": ["Our DFT code projects the states on free atoms' orbitals, made orthogonal by Löwdin's method, and our own script averages over energy, so counts and shares are approximate.", "A shell's centre is the mean energy of the middle 80% of its filled states, over all its element's atoms, and its marks are the means around their 10% and 90% points. Its count includes its share of the bonds, so a formally empty shell has one too.", "What a shell has below the lowest energy that is counted, as in the 2s bands of N, O and F, is left out, so its count can be short.", "Energies are from the Fermi level, and states are counted down to −12 eV, or −17 for Ga 4s. A shell may have gaps between its marks, so its centre is a mean and needn't be a level. Weight in a distant band can pull a mark far out, and the centre too.", "The U lowers the filled states of the shell that it acts on and raises the empty ones, so these figures depend on its size.", "Densities of states are of both spins, and are converged to about 5%, except beside narrow peaks and in dips. Those at the Fermi level are averaged over about 0.1 eV, so beside a steep edge they take in its tail.", "The rest of the states lies in shells that aren't named, such as most elements' outer s, or in no orbital, as between the atoms. Most metals' empty p shells aren't projected on, so their neighbours' counts and shares take in part of that weight.", "The remaining notes are on the crystal's structure and ground state.", "r²SCAN+U can choose the wrong magnetic order, or give one to a crystal that really has none."], "caution": "The crystal's structure or ground state is in some doubt; see the notes after the results.", "structure": {"cell": {"a": 4.961, "c": 8.637}, "sites": [["Fe", "2b", 0, 0, 0], ["Ga", "2c", "1/3", "2/3", 0.25], ["Ru", "2d", "2/3", "1/3", 0.25], ["O", "12i", 0.0078, 0.3479, 0.6286]], "relaxed_in": "r²SCAN+U (U = 2.5 eV on Fe)", "starting_structure": "a calculated one from the Alexandria database"}, "values": {"filled_shells": {"Fe 3d": {"electrons_per_atom": 5.6, "centre_eV": -6.18, "lower_mark_eV": -7.6, "upper_mark_eV": -2.3}, "Ga 4s": {"electrons_per_atom": 0.5, "centre_eV": -6.16, "lower_mark_eV": -7.8, "upper_mark_eV": -2.8}, "Ga 4p": {"electrons_per_atom": 0.6, "centre_eV": -4.68, "lower_mark_eV": -6.9, "upper_mark_eV": -2.1}, "Ru 4d": {"electrons_per_atom": 5.4, "centre_eV": -4.7, "lower_mark_eV": -7.1, "upper_mark_eV": -0.9}, "O 2p": {"electrons_per_atom": 4.9, "centre_eV": -3.26, "lower_mark_eV": -6.6, "upper_mark_eV": -1.0}}, "states_at_the_fermi_level_per_eV_per_atom": 0.25, "mean_states_per_eV_per_atom_in_ranges_from_the_fermi_level": {"−1.5 to 0 eV": 0.54, "−0.3 to 0 eV": 0.26, "0 to 0.3 eV": 0.27, "0 to 1.5 eV": 0.29}, "shares_at_the_fermi_level_percent": {"O 2p": 63, "Ru 4d": 30, "Fe 3d": 3, "Ga 4p": 1, "Ga 4s": 1, "the rest": 2}, "states_at_the_fermi_level_per_eV_per_atom_of_its_element": {"Fe 3d": 0.061, "Ga 4s": 0.011, "Ga 4p": 0.012, "Ru 4d": 0.68, "O 2p": 0.23}}, "ground_state": {"method": "r²SCAN+U", "program": "our DFT code", "energy_above_hull_meV_per_atom": 100, "magnetic_order": "ferrimagnetic"}, "notes_on_the_results": {"notes": ["Within 1.5 eV of the Fermi level the density of states, per eV and atom and averaged over about 0.1 eV, is highest (0.91) at the lower end of that range. Within 1.5 eV of the Fermi level it is lowest (0.091) at +0.50 eV.", "The remaining notes are on the crystal's structure and ground state.", "The Ru ions lie on a symmetry axis and, by a rough count from the net moment, may have their d level partly filled. Uniform strains that split it led to no clearly lower state, but no run started from a Jahn–Teller distortion that alternates from ion to ion. So r²SCAN+U could have missed a gap that needs such a distortion, or an order of the orbitals or charges.", "The electrons with a U may settle in several states, and this is the lowest that a search found in this cell.", "The crystal comes out as a metal with its U, which suits insulators: a U favours moments, and an order of charges or orbitals that would open a gap can be missed.", "The ground state leaves out spin–orbit coupling, which is strong on Ru, and can change or remove the moments, and with them the order and any gap."]}, "run_times": {"this_property": ["Our DFT code, r²SCAN+U single point with density of states (18 atoms, 256 k-points, 1,800-point k-mesh for the density of states, spin-polarised): 43 s on 16 vCPUs (AMD EPYC)."]}}